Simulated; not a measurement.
{"formula": "SrPt2Sn2", "space_group": "P4/nmm", "property": "orbital make-up of the electronic states", "method": {"name": "r²SCAN, with Löwdin's projections of the states", "program": "our DFT code", "known_error": "In our tests on 61 crystals, our DFT code and VASP agreed within 0.05 eV on a centre and 1 point on a share nine times in ten, but another choice of orbitals often changes a share by 10 to 60% of itself, and typically moves a centre by 0.1 eV, or by 0.3 for an early metal's d and 0.7 for a metal's p."}, "notes": ["Our DFT code projects the states on free atoms' orbitals, made orthogonal by Löwdin's method, and our own script averages over energy, so counts and shares are approximate.", "A shell's centre is the mean energy of the middle 80% of its filled states, over all its element's atoms, and its marks are the means around their 10% and 90% points. Its count includes its share of the bonds, so a formally empty shell has one too.", "Energies are from the Fermi level, and states are counted down to −12 eV, or −17 for Sn 5s and Sn 5p. A shell may have gaps between its marks, so its centre is a mean and needn't be a level. Weight in a distant band can pull a mark far out, and the centre too.", "Densities of states are of both spins, and are converged to about 5%, except beside narrow peaks and in dips. Those at the Fermi level are averaged over about 0.1 eV, so beside a steep edge they take in its tail.", "The rest of the states lies in shells that aren't named, such as most elements' outer s, or in no orbital, as between the atoms. Most metals' empty p shells aren't projected on, so their neighbours' counts and shares take in part of that weight.", "The empty d shell of Sr is projected on for the shares, and not for the counts.", "The d shell of Sr is wide enough to take in part of the neighbours' states, so its weight at the Fermi level can be too high.", "These states are calculated without spin–orbit coupling, which would split Pt 5d and Sn 5p."], "caution": "The crystal's structure or ground state is in some doubt; see the notes after the results.", "structure": {"origin_choice": 2, "cell": {"a": 4.666, "c": 10.645}, "sites": [["Sr", "2c", 0.25, 0.25, 0.2438], ["Pt", "2a", 0.75, 0.25, 0], ["Pt", "2c", 0.25, 0.25, 0.6271], ["Sn", "2b", 0.75, 0.25, 0.5], ["Sn", "2c", 0.25, 0.25, 0.8767]], "relaxed_in": "r²SCAN", "starting_structure": "a calculated one from the Open Quantum Materials Database"}, "values": {"filled_shells": {"Pt 5d": {"electrons_per_atom": 9.2, "centre_eV": -3.42, "lower_mark_eV": -4.9, "upper_mark_eV": -1.9}, "Sn 5s": {"electrons_per_atom": 1.5, "centre_eV": -7.77, "lower_mark_eV": -9.8, "upper_mark_eV": -2.0}, "Sn 5p": {"electrons_per_atom": 2.9, "centre_eV": -3.34, "lower_mark_eV": -6.2, "upper_mark_eV": -0.5}}, "states_at_the_fermi_level_per_eV_per_atom": 0.41, "mean_states_per_eV_per_atom_in_ranges_from_the_fermi_level": {"−1.5 to 0 eV": 0.48, "−0.3 to 0 eV": 0.48, "0 to 0.3 eV": 0.39, "0 to 1.5 eV": 0.39}, "shares_at_the_fermi_level_percent": {"Sn 5p": 42, "Pt 5d": 25, "Sr 4d": 19, "Sn 5s": 4, "the rest": 10}, "states_at_the_fermi_level_per_eV_per_atom_of_its_element": {"Sr 4d": 0.39, "Pt 5d": 0.26, "Sn 5s": 0.045, "Sn 5p": 0.43}}, "ground_state": {"method": "r²SCAN", "program": "our DFT code", "energy_above_hull_meV_per_atom": 11, "magnetic_order": "none"}, "notes_on_the_results": {"notes": ["Within 1.5 eV of the Fermi level the density of states, per eV and atom and averaged over about 0.1 eV, is highest (0.57) at −0.75 eV. Within 1.5 eV of the Fermi level it is lowest (0.32) at the upper end of that range.", "The remaining notes are on the crystal's structure and ground state.", "The crystal lies 11 meV per atom above another structure of this formula, one from OQMD in space group P2_1/m."]}, "run_times": {"this_property": ["Our DFT code, r²SCAN single point with density of states, 2 runs (10 atoms, 256 k-points, 1,372-point k-mesh for the density of states): 20 s each on 16 vCPUs (AMD EPYC).", "Of these, the runs added for the analysis of the shells (methods run: r²SCAN) used 5.3 vCPU-minutes.", "Of these, the runs added for the analysis of the Fermi level (methods run: r²SCAN) used 5.3 vCPU-minutes.", "A calculation may also rest on runs that weren't added for it."]}}